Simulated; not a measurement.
{"formula": "Ba2Tb2Cu2Ti2O11", "space_group": "P4/mmm", "property": "effective masses", "method": {"name": "r²SCAN without spin–orbit coupling or phonons, as the bare bands' conductivity masses, averaged over each edge's carriers at 300 K", "program": "Our DFT code and BoltzTraP2 26.3.1", "known_error": "We have no test on magnets, whose masses depend strongly on the functional."}, "notes": ["A carrier's mass is the harmonic mean over directions.", "The distance to the next band is the least at one k-point, among the states within 0.1 eV of the edge.", "Real 4f levels, which are left out, can lie within the gap, and then take the place of a band edge.", "The moments are held in their order, which a real crystal may have lost at 300 K. Another order, even of nearly the same energy, can halve or double a heavy mass.", "Values are capped at 50 mₑ. A heavier mass is only rough, and the interpolation's noise can make it far too light.", "The remaining notes are on the crystal's structure and ground state.", "Tb is calculated as trivalent, with its 4f electrons held in the core, so their moment and levels are left out. Its PAW file is pslibrary's, regenerated with an added f projector that was set by agreement with VASP.", "Tb's filled 4f level can really lie above the anions' bands, and narrow the gap greatly.", "r²SCAN can choose the wrong magnetic order, or give one to a crystal that really has none."], "caution": "Some of these results are doubtful; see the notes after them.", "values": {"electron_mass_mₑ": 1.0, "electron_masses_by_direction_mₑ": {"in the ab plane": 0.7, "along c": 46}, "electron_density_of_states_mass_mₑ": 2.2, "effective_density_of_conduction_states_at_300_K_per_cm3": 8.1e+19, "distance_to_the_next_conduction_band_of_its_spin_eV": 0.0, "hole_mass_mₑ": 0.58, "hole_masses_by_direction_mₑ": {"in the ab plane": 0.39, "along c": "over 50"}, "hole_density_of_states_mass_mₑ": 2.6, "effective_density_of_valence_states_at_300_K_per_cm3": 1.1e+20, "distance_to_the_next_valence_band_of_its_spin_eV": 0.0}, "structure": {"cell": {"a": 3.873, "c": 15.694}, "sites": [["Ba", "2g", 0, 0, 0.2683], ["Tb", "1a", 0, 0, 0], ["Tb", "1b", 0, 0, 0.5], ["Cu", "2h", 0.5, 0.5, 0.3984], ["Ti", "2h", 0.5, 0.5, 0.125], ["O", "1c", 0.5, 0.5, 0], ["O", "2h", 0.5, 0.5, 0.2432], ["O", "4i", 0, 0.5, 0.1103], ["O", "4i", 0, 0.5, 0.4083]], "relaxed_in": "r²SCAN", "starting_structure": "a calculated one from the Materials Project"}, "ground_state": {"method": "r²SCAN", "program": "our DFT code", "energy_above_hull_meV_per_atom": 38, "magnetic_order_without_4f_moments": "antiferromagnetic"}, "notes_on_the_results": {"notes": ["Two bands of one spin meet at the conduction bottom.", "Holes: 0.39 mₑ in the ab plane and over 7300 along c, with a harmonic mean of 0.58. Their density-of-states mass, with all bands and valleys, is 2.65 mₑ. At the edge's own wavevector, the next band of its spin lies 0.02 eV lower. Among the states within 0.1 eV of the edge, that vertical distance falls to zero.", "The gap of these bands, 0.51 eV, is well under HSE06's, 2.77, but HSE06 can overstate the gaps of such compounds, so either may be the nearer.", "The magnetic cell is twice as large as the crystal's primitive cell. That folds the bands, so the next band can be the same one, brought from another wavevector.", "The remaining notes are on the crystal's structure and ground state.", "Without a U, the gap in r²SCAN of a compound with moments on an open d shell can be several times too narrow."]}, "run_times": {"this_property": ["Our DFT code, r²SCAN single point with band energies, 9 runs (38 atoms, 100 k-points, spin-polarised): from 28 s (bands at 2 k-points) to 2.3 min (bands at 245 k-points) on 16 vCPUs (AMD EPYC), summing to 14 min.", "BoltzTraP2, band interpolation and Boltzmann transport (38 atoms, 8 bands, 563 irreducible k-points): 8 s on 4 vCPUs (Intel Xeon).", "Together these used 3.7 vCPU-hours."]}}